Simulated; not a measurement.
{"property": "adsorption energy", "adsorbate": "EtCOOH", "adsorbate_name": "propionic acid", "adsorbate_formula": "C3H6O2", "surface": "Ru(0001), with a full layer of H in fcc hollows", "series": ["Adsorption of the carboxylic acids, RCOOH, on Ru(0001), with a full layer of H in fcc hollows, changing the group R", "Adsorption of ethyl compounds, EtX, on Ru(0001), with a full layer of H in fcc hollows, changing the head group X", "Adsorption of EtCOOH on Ru(0001), changing how the surface is ended"], "definition": "The energy of the slab with one adsorbate, less those of the relaxed clean slab and the free adsorbate, so that a negative one means binding. It has no zero-point, thermal or spin–orbit term.", "method": "Plane-wave PAW DFT, with a dipole correction and Gaussian smearing of 0.2 eV, extrapolated to none. r²SCAN+rVV10 relaxed the slabs at a cutoff of 570 eV with a shifted 2×2 mesh, and their energies are single points with a shifted 3×3 mesh. rev-vdW-DF2 and vdW-DF2 each relaxed the lowest structure and its references again, with no search of its own (so a looser form may be lower in it) and with the slab scaled to its own lattice, at 510 eV (570 for vdW-DF2). The free adsorbate is in a box, at Γ with 0.01 eV of smearing, relaxed from a conformer that the learned potential OrbMol chose. The DFT code's cutoffs are the middle of a smooth edge, and its single points have its search for lower electronic states. The slab's runs have no spin.", "slab": "The slab was cut from the bulk crystal, with 4 atomic layers. The lowest 2 are held at the bulk's places. Its cell has 64 Ru and 16 H, and one adsorbate on one side, which is 0.99 per nm².", "search": "The learned potential PET-MAD with D3 and another learned potential proposed poses from 240 starts and 48 further moves. DFT took a few steps in 10 trials, and went on to relax 4. The search was for the whole molecule, and didn't look for its reactions, whose products may lie much lower. Starts were put in contact, so a barrier may lie between the gas and a structure here.", "known_errors": "This sort of face wasn't checked against measurements. On others r²SCAN+rVV10 mostly bound small adsorbates too strongly, with mean errors of 23% for atoms, radicals and CO on bare metals, 31% for other molecules there and 41% on bare conducting compounds. Against the RPA on its own structures, on Cu, Ru, Mo and TiN, r²SCAN+rVV10 bound molecules more strongly by 0.42 eV on average (44%, in 38 cases), and atoms and radicals by 0.45 eV (12%, in 17). rev-vdW-DF2 did so by 21% and 13%. In 70 random cases, two searches that were at least as thorough as this one differed by over 0.05 eV in five (by up to 1.2 eV, or about 50%), and in a sixth only one of them found a minimum with the molecule whole. So a lower structure is missed in a few per cent or more. In 25 cases, 1.3 to 2 times the area moved the energy by 0.02 eV on average (1%), and 0.19 at most. On ten metallic faces two more held layers moved CO's and O's energies by 0.06 eV on average (2%), and by 0.13 at most.", "adsorption_energy_eV": {"r²SCAN+rVV10": -0.47, "rev-vdW-DF2": -0.38, "vdW-DF2": -0.37}, "agreement": "The 3 functionals agree on the sign. They span 0.10 eV, or 21% of r²SCAN+rVV10's value.", "in_r²SCAN+rVV10": {"geometry": {"about": "A bond here is a distance within 0.4 Å of the sum of two covalent radii, or 0.3 Å with H.", "binding": "No atom of it is within bonding distance of the surface, and it has no ordinary hydrogen bond.", "pair_that_comes_nearest_to_a_bond_ang": {"adsorbate O to surface Ru": 3.4}, "height_of_its_lowest_O_over_the_outermost_Ru_ang": 3.39, "largest_move_in_the_slab_but_for_H_ang": {"Ru": 0.0}, "shortest_distance_to_its_periodic_images_ang": 5.66}, "parts_of_the_energy_eV": {"straining_the_slab": 0.0, "straining_the_adsorbate": 0.0, "between_its_periodic_images_without_the_slab": 0.0, "joining_the_two_in_those_shapes": -0.47}, "rVV10's_term_within_the_whole_eV": -0.33, "bader_charges_e": {"net_on_the_adsorbate's_atoms": -0.03}, "dipole_of_the_free_adsorbate_debye": 1.65, "work_function_clean_and_covered_eV": [5.08, 4.86], "d_band_centre_of_the_clean_site_from_the_fermi_level_eV": {"Ru": -1.82}, "structure": {"about": "In Å, from the slab's nearest atom, with z along the outward normal.", "cell_ang": [[10.788, 0.0, 0.0], [-5.394, 9.343, 0.0], [0.0, 0.0, 28.0]], "adsorbate": ["C 1.02 0.07 3.06", "C -0.11 -0.94 2.95", "C -1.43 -0.30 2.63", "O -1.61 0.86 2.37", "O -2.43 -1.21 2.63", "H 1.97 -0.44 3.25", "H 1.11 0.66 2.15", "H 0.84 0.77 3.88", "H 0.09 -1.67 2.15", "H -0.23 -1.53 3.86", "H -3.23 -0.74 2.37"], "nearest_atoms_of_the_slab": ["H 0.00 0.00 0.00", "H -2.73 0.01 -0.01", "H 1.34 -2.33 0.01", "H -1.35 -2.32 0.01", "H 1.33 2.35 0.01", "H 2.69 0.01 0.01", "H -1.36 2.37 0.01", "H -4.06 -2.33 0.01", "Ru -0.01 -1.55 -1.02", "Ru 1.34 0.79 -1.02", "H -5.40 0.01 0.02", "Ru -1.36 0.79 -1.02", "Ru -2.71 -1.55 -1.02", "H -0.01 -4.66 0.01", "H -4.05 2.34 0.02", "Ru -4.06 0.79 -1.02"]}}, "as_the_other_functionals_relaxed_it": {"rev-vdW-DF2": {"lattice_longer_by_percent": 0.5, "distance_from_its_O_to_Ru_ang": 3.53}, "vdW-DF2": {"lattice_longer_by_percent": 3.6, "distance_from_its_O_to_Ru_ang": 3.66}}, "orbital_levels_from_the_vacuum_eV": {"about": "An empty level within 1.2 eV of the vacuum is left out.", "r²SCAN+rVV10": {"free_adsorbate": {"highest_filled": -6.78}}}, "runs_below": "They are those on the slab with its adsorbate, and any that ran out of memory. The references' had like inputs, and are left out with their warnings. The first steps were stopped after six on purpose, which the DFT code can call a failure.", "run_times": ["relaxations with a learned potential, and not DFT (91 atoms): 30 s on one shared H100.", "search for poses with the learned potential PET-MAD-S 1.6.0 and D3 (91 atoms): 987 s on 16 vCPUs (AMD EPYC).", "r²SCAN+rVV10 first steps from several poses in the DFT code, 3 runs (91 atoms): 1,330 to 2,326 s each on 8 vCPUs (Intel Xeon).", "r²SCAN+rVV10 relaxation, 4 runs (91 atoms): 166 to 1,912 s each on 8 vCPUs (AMD EPYC, Intel Xeon).", "r²SCAN+rVV10 single point, 2 runs (91 atoms): 383 to 439 s each on 8 vCPUs (AMD EPYC).", "rev-vdW-DF2 relaxation (91 atoms): 521 s on 8 vCPUs (AMD EPYC).", "rev-vdW-DF2 single point (91 atoms): 107 s on 8 vCPUs (AMD EPYC).", "vdW-DF2 relaxation (91 atoms): 1,074 s on 8 vCPUs (Intel Xeon).", "vdW-DF2 single point (91 atoms): 131 s on 8 vCPUs (AMD EPYC)."]}